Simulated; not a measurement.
{"formula": "Tl2CaThTe4", "space_group": "P2/m", "property": "spin–orbit splittings at the band edges", "method": {"name": "r²SCAN with spin–orbit coupling", "program": "dft", "known_error": "In our tests on 11 semiconductors with no atom heavier than tellurium, r²SCAN's split-off energies were typically 5% under the measured ones (in Carrier and Wei, arXiv:cond-mat/0403409), while its gaps are usually too narrow, and its spin splittings have had only one test against measurement (Sakano et al., arXiv:1205.3005)."}, "notes": ["The bands, and so the gap, were made self-consistent with spin–orbit coupling, with no atom moved.", "The crystal has an inversion, which with time reversal keeps every level twofold, so no band's spins are split.", "Coordinates of k are in the reciprocal axes of the conventional cell.", "The remaining notes are on the crystal's structure and ground state.", "Without spin–orbit coupling, a narrow gap in r²SCAN+rVV10 of a compound of Sb, Te, Hg or Tl can be too wide as well as too narrow."], "structure": {"cell": {"a": 7.789, "b": 4.554, "c": 8.492, "beta": 107.95}, "sites": [["Tl", "1a", 0, 0, 0], ["Tl", "1e", 0.5, 0.5, 0], ["Ca", "1f", 0, 0.5, 0.5], ["Th", "1g", 0.5, 0, 0.5], ["Te", "2m", 0.2466, 0, 0.7191], ["Te", "2n", 0.2641, 0.5, 0.2783]], "relaxed_in": "r²SCAN+rVV10", "starting_structure": "a calculated one from the Alexandria database"}, "values": {"r²SCAN_gap_without_the_coupling_eV": 1.0, "r²SCAN_gap_with_the_coupling_eV": 0.92, "valence_top_at": "zone-boundary point k = (0, 0, 0.5)", "conduction_bottom_at": "Γ", "valence_spin_splitting_meV": 0, "valence_spin_splitting_coefficient_α_eV_Å": 0, "conduction_spin_splitting_meV": 0, "conduction_spin_splitting_coefficient_α_eV_Å": 0}, "ground_state": {"method": "r²SCAN+rVV10", "program": "dft", "energy_above_hull_meV_per_atom": 17, "magnetic_order": "none"}, "notes_on_the_results": {"notes": ["Without the coupling, neither edge is a threefold level that lies clear of the other bands, so no split-off energy is given."]}, "run_times": {"this_property": ["r²SCAN single point, 2 runs (8 atoms): 7 s (32 k-points) and 14 s (140 k-points) on 4 vCPUs (Intel Xeon).", "r²SCAN single point with band energies (8 atoms, 32 k-points, bands at 96 k-points): 7 s on 16 vCPUs (Intel Xeon).", "r²SCAN single point with band energies (8 atoms, 32 k-points, bands at 10 k-points): 7 s on 4 vCPUs (Intel Xeon).", "r²SCAN+SOC single point with band energies (8 atoms, 32 k-points, with a search for the band edges over many further k-points): 6 s on 16 vCPUs (AMD EPYC).", "Together these used 5.3 vCPU-minutes."]}}